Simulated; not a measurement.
{"formula": "Na3Sr2RuO6", "space_group": "C2/m", "property": "relaxed structure and formation energy", "method": {"name": "r²SCAN", "program": "dft", "known_error": "On oxides and halides in our tests, it missed measured formation enthalpies by 0.07 eV per atom and volumes by 1% on average. Its competing phases and elements may have used any of our builds. Put on one zero, their energies agreed within 0.13 meV per atom in nine of ten, but about one magnetic run in fifty ended in another state."}, "notes": ["A learned potential took the relaxation's first steps, and DFT finished it. No distortion of lower symmetry was looked for, except any that an order of spins or orbitals brings, so the crystal may be unstable against one.", "The hull is built from a list of measured and predicted phases of these elements, in the same method. Most of those were relaxed by a learned potential and then loosely by DFT, which in a few left the potential's cell as it was.", "In our tests the cohesive energies of 22 transition metals missed by 0.4 eV per atom on average, and a compound carries its elements' errors in proportion.", "A label such as Na1 counts that element's sites, in the structure's order.", "The formation energy is relative to bcc Na, fcc Sr (ferromagnetic in r²SCAN, unlike the real metal; the moments lower that metal by about 8 meV per Sr atom), hcp Ru and O₂ molecules.", "Our list of phases has no other structure of this formula, so none was compared.", "Its gap is called direct or indirect in the zone of the magnetic cell, which is twice as large as the crystal's primitive cell and folds its bands.", "The calculation leaves out spin–orbit coupling, which is strong on Ru, and can change or remove the moments, and with them the order and any gap.", "r²SCAN can choose the wrong magnetic order, or give one to a crystal that really has none."], "caution": "Some of these results are doubtful; see the notes after them.", "values": {"formation_energy_eV_per_atom": -2.028, "energy_above_hull_meV_per_atom": 37, "cohesive_energy_eV_per_atom": 4.54, "band_gap_eV": 1.7, "gap_is_direct": false, "least_direct_gap_eV": 1.73, "density_g_per_cm3": 4.36, "volume_Å3_per_atom": 14.0, "magnetic_order": "antiferromagnetic", "kind_of_order_is_decided_in_this_method": true, "net_moment_μB_per_formula_unit": 0.0, "dimensions_of_bonding": 3, "is_polar": false, "nearest_neighbours_Å": {"Ru–O": 1.99, "Na–O": 2.3, "Sr–O": 2.45}, "neighbours": {"Na1": "6 O (4 at 2.41 and 2 at 2.78 Å) [NaO₆ octahedron, uneven bonds, angles 72 to 108°]", "Na2": "6 O (2 at 2.30, 2 at 2.34 and 2 at 3.02 Å) and 1 Na at 2.98 Å [NaO₆ octahedron, uneven bonds, angles 75 to 102°]", "Sr": "6 O (2 at 2.45, 2 at 2.48 and 2 at 2.49 Å)", "Ru": "6 O (2 at 1.99 and 4 at 2.01 Å) [RuO₆ octahedron]", "O1": "1 Ru at 1.99 Å, 3 Na (2 at 2.30 and 1 at 2.78 Å) and 2 Sr at 2.45 Å", "O2": "1 Ru at 2.01 Å, 3 Na (1 at 2.34, 1 at 2.41 and 1 at 3.02 Å) and 2 Sr at 2.48 and 2.49 Å"}, "shortest_distances_of_other_pairs_Å": {"Na–Ru": 3.25, "Na–Sr": 3.38, "Sr–Sr": 3.41, "Sr–Ru": 3.44}, "lowest_mixture_of_other_formulas": [{"formula": "NaSr3RuO6", "space_group": "R-3c", "share_of_atoms": 0.611, "formation_energy_eV_per_atom": -2.429, "structure_is_from": "the Materials Project"}, {"formula": "Na3RuO4", "space_group": "C2/m", "share_of_atoms": 0.222, "formation_energy_eV_per_atom": -1.598, "structure_is_from": "the Materials Project"}, {"formula": "Na2O", "space_group": "Fm-3m", "share_of_atoms": 0.167, "formation_energy_eV_per_atom": -1.356, "structure_is_from": "the Materials Project"}], "energy_above_that_mixture_meV_per_atom": 37}, "structure": {"cell": {"a": 5.914, "b": 10.413, "c": 5.783, "beta": 109.42}, "sites": [["Na", "2a", 0, 0, 0], ["Na", "4g", 0, 0.3568, 0], ["Sr", "4h", 0, 0.1687, 0.5], ["Ru", "2d", 0, 0.5, 0.5], ["O", "4i", 0.2867, 0, 0.7038], ["O", "8j", 0.2055, 0.3642, 0.7167]], "relaxed_in": "r²SCAN", "before_relaxation": {"source": "a calculated one, made by putting other elements into a structure from the Materials Project or the Crystallography Open Database and relaxing it with the learned potential PET-OMat", "space_group": "C2/m", "cell": {"a": 5.951, "b": 10.502, "c": 5.889, "beta": 109.12}, "sites": [["Na", "2a", 0, 0, 0], ["Na", "4g", 0, 0.357, 0], ["Sr", "4h", 0, 0.1684, 0.5], ["Ru", "2d", 0, 0.5, 0.5], ["O", "4i", 0.2858, 0, 0.7036], ["O", "8j", 0.205, 0.3638, 0.7145]]}}, "notes_on_the_results": {"notes": ["Through its 6 O, each Na shares edges with 6 Na, 4 Sr and 2 Ru, and corners with 4 Sr and 2 Ru. Through its 6 O, Sr shares edges with 6 Na, 3 Sr and 3 Ru, and corners with 6 Na. Through its 6 O, Ru shares edges with 6 Na and 6 Sr, and corners with 6 Na.", "Without a U, the gap in r²SCAN of a compound with moments on an open d shell can be several times too narrow."]}, "run_times": {"relaxation_and_ground_state": ["The learned potential PET-MAD, first guess at the structure, which DFT may not use (12 atoms): 15 s on 4 vCPUs (Intel Xeon).", "r²SCAN single point, 11 runs: from 8 s (12 atoms, 36 k-points, light settings) to 82 s (24 atoms, 147 k-points, spin-polarised) on 4 vCPUs, summing to 4.2 min.", "r²SCAN single point, 2 runs (24 atoms, spin-polarised, light settings): 6 s (20 k-points) and 6 s (18 k-points) on 16 vCPUs (Intel Xeon).", "r²SCAN relaxation (12 atoms, 4×4×4 k-mesh, spin-polarised, 5 steps): 25 s on 4 vCPUs (Intel Xeon).", "r²SCAN single point with band energies (24 atoms, 147 k-points, bands at 69 k-points, spin-polarised): 27 s on 16 vCPUs (AMD EPYC).", "r²SCAN single point with band energies, 2 runs (24 atoms, 147 k-points, spin-polarised): 49 s (bands at 15 k-points) and 90 s (bands at 46 k-points) on 4 vCPUs.", "Together these used 39 vCPU-minutes."]}}